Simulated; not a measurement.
{"formula": "NiIrPt", "space_group": "P4/nmm", "property": "relaxed structure and formation energy", "method": {"name": "r²SCAN", "program": "dft", "known_error": "On magnetic metals in our tests, it missed measured formation enthalpies by 0.08 eV per atom and volumes by 2% on average. Its competing phases and elements may have used any of our builds. Put on one zero, their energies agreed within 0.13 meV per atom in nine of ten, but about one magnetic run in fifty ended in another state."}, "notes": ["A learned potential took the relaxation's first steps, and DFT finished it. No distortion of lower symmetry was looked for, except any that an order of spins or orbitals brings, so the crystal may be unstable against one.", "The values with spin–orbit coupling rest on a further run, with no atom moved and the spins started along c. All the others leave it out.", "The hull is built from a list of measured and predicted phases of these elements, in the same method. Most of those were relaxed by a learned potential and then loosely by DFT, which in a few left the potential's cell as it was.", "In our tests the cohesive energies of 22 transition metals missed by 0.4 eV per atom on average, and a compound carries its elements' errors in proportion.", "The states at the Fermi level are averaged over about 0.1 eV.", "The formation energy is relative to ferromagnetic fcc Ni, fcc Ir and fcc Pt.", "Our list of phases has no other structure of this formula, so none was compared.", "r²SCAN can give a metal moments that are too large, or that the real one lacks, and can choose the wrong order."], "structure": {"origin_choice": 2, "cell": {"a": 2.712, "c": 10.971}, "sites": [["Ni", "2c", 0.25, 0.25, 0.2434], ["Ir", "2c", 0.25, 0.25, 0.9138], ["Pt", "2c", 0.25, 0.25, 0.595]], "relaxed_in": "r²SCAN", "before_relaxation": {"source": "a calculated one from the Alexandria database", "space_group": "P4/nmm", "origin_choice": 2, "cell": {"a": 2.723, "c": 11.149}, "sites": [["Ni", "2c", 0.25, 0.25, 0.2421], ["Ir", "2c", 0.25, 0.25, 0.9151], ["Pt", "2c", 0.25, 0.25, 0.5947]]}}, "values": {"formation_energy_eV_per_atom": -0.029, "energy_above_hull_meV_per_atom": 59, "cohesive_energy_eV_per_atom": 5.85, "band_gap_eV": 0.0, "states_at_fermi_level_per_eV_per_atom": 1.04, "unenhanced_sommerfeld_coefficient_mJ_per_K2_per_mol_of_atoms": 2.45, "density_g_per_cm3": 18.36, "volume_Å3_per_atom": 13.45, "magnetic_order": "antiferromagnetic", "kind_of_order_is_decided_in_this_method": true, "net_moment_μB_per_formula_unit": 0.0, "formation_energy_with_spin_orbit_eV_per_atom": -0.031, "band_gap_with_spin_orbit_eV": 0.0, "states_at_fermi_level_with_spin_orbit_per_eV_per_atom": 1.05, "dimensions_of_bonding": 3, "is_polar": false, "nearest_neighbours_Å": {"Ni–Ir": 2.58, "Ni–Pt": 2.61}, "neighbours": {"Ni": "4 Ir at 2.58 Å, 4 Pt at 2.61 Å and 4 Ni at 2.71 Å [cuboctahedron]", "Ir": "4 Ni at 2.58 Å and 8 Ir (4 at 2.69 and 4 at 2.71 Å) [cuboctahedron]", "Pt": "4 Ni at 2.61 Å and 8 Pt (4 at 2.71 and 4 at 2.83 Å) [cuboctahedron]"}, "shortest_distances_of_other_pairs_Å": {"Ir–Pt": 3.5}, "lowest_mixture_of_other_formulas": [{"formula": "NiPt", "space_group": "P4/mmm", "share_of_atoms": 0.667, "formation_energy_eV_per_atom": -0.132, "structure_is_from": "the Materials Project"}, {"formula": "Ir", "share_of_atoms": 0.333}], "energy_above_that_mixture_meV_per_atom": 59}, "run_times": {"relaxation_and_ground_state": ["The learned potential PET-OMat, first guess at the structure, which DFT may not use (6 atoms): 7 s on 4 vCPUs (Intel Xeon).", "r²SCAN single point, 11 runs: from 6 s (6 atoms, 100 k-points, spin-polarised) to 34 s (6 atoms, 1,014 k-points, spin-polarised) on 4 vCPUs (AMD EPYC), summing to 3.2 min.", "r²SCAN single point, 3 runs (spin-polarised, light settings): from 17 s to 19 s (both of those: 24 atoms, 128 k-points) on 16 vCPUs (AMD EPYC), summing to 54 s.", "r²SCAN relaxation, 3 runs (6 atoms, spin-polarised): from 9 s (484 k-points, 6 steps) to 20 s (1,014 k-points, 4 steps) on 16 vCPUs (AMD EPYC), summing to 45 s.", "r²SCAN single point with band energies (6 atoms, 1,014 k-points, bands at 255 k-points, spin-polarised): 23 s on 16 vCPUs (AMD EPYC).", "r²SCAN single point with density of states (6 atoms, 363 k-points, 2,904-point k-mesh for the density of states, spin-polarised): 17 s on 16 vCPUs (AMD EPYC).", "r²SCAN+SOC single point with density of states (6 atoms, 363 k-points, 2,904-point k-mesh for the density of states): 31 s on 16 vCPUs (AMD EPYC).", "Together these used 59 vCPU-minutes."]}}